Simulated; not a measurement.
{"formula": "Cs2NaTlF6", "space_group": "Fm-3m", "property": "spin–orbit splittings at the band edges", "method": {"name": "r²SCAN with spin–orbit coupling", "program": "dft", "known_error": "In our tests on 11 semiconductors with no atom heavier than tellurium, r²SCAN's split-off energies were typically 5% under the measured ones (in Carrier and Wei, arXiv:cond-mat/0403409), while its gaps are usually too narrow, and its spin splittings have had only one test against measurement (Sakano et al., arXiv:1205.3005)."}, "notes": ["The bands, and so the gap, were made self-consistent with spin–orbit coupling, with no atom moved.", "The crystal has an inversion, which with time reversal keeps every level twofold, so no band's spins are split.", "The remaining notes are on the crystal's structure and ground state.", "The gap of a halide in r²SCAN is typically 25 to 35% too narrow, by our tests."], "structure": {"cell": {"a": 8.99}, "sites": [["Cs", "8c", 0.25, 0.25, 0.25], ["Na", "4a", 0, 0, 0], ["Tl", "4b", 0.5, 0.5, 0.5], ["F", "24e", 0.2576, 0, 0]], "relaxed_in": "r²SCAN", "starting_structure": "a calculated one from the Materials Project"}, "values": {"r²SCAN_gap_without_the_coupling_eV": 4.39, "r²SCAN_gap_with_the_coupling_eV": 4.37, "valence_top_at": "Γ", "conduction_bottom_at": "Γ", "valence_spin_splitting_meV": 0, "valence_spin_splitting_coefficient_α_eV_Å": 0, "conduction_spin_splitting_meV": 0, "conduction_spin_splitting_coefficient_α_eV_Å": 0}, "ground_state": {"method": "r²SCAN", "program": "dft", "energy_above_hull_meV_per_atom": 0, "magnetic_order": "none"}, "notes_on_the_results": {"notes": ["Without the coupling, neither edge is a threefold level that lies clear of the other bands, so no split-off energy is given."]}, "run_times": {"this_property": ["r²SCAN+SOC single point with band energies (10 atoms, 4×4×4 k-mesh, with a search for the band edges over many further k-points): 7 s on 16 vCPUs (AMD EPYC)."]}}